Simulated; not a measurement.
{"formula": "BaSrCa2", "space_group": "Cm", "property": "plasma frequency and Fermi velocity", "method": {"name": "r²SCAN", "program": "The DFT code and BoltzTraP2 26.3.1", "known_error": "In our tests on 28 metals, its plasma frequencies missed the measured ones by 13% in the median and were mostly too high, most of all in the magnets Fe and FeSn, at 1.7 and 2.6 times the measured."}, "notes": ["BoltzTraP2 interpolated the bands from 787 irreducible k-points. The sums over the Fermi surface are at 300 K, without spin–orbit coupling. The plasma frequency is Drude's, unscreened. All electrons are taken to have one mean free path λ, which isn't calculated. Correlations that make electrons heavier are left out.", "These are the figures of the magnetic order that is given, and can change much with that order."], "structure": {"cell": {"a": 13.879, "b": 4.187, "c": 7.327, "beta": 99.66}, "sites": [["Ba", "2a", 0, 0, 0], ["Sr", "2a", 0.2418, 0, 0.7313], ["Ca", "2a", 0.4923, 0, 0.491], ["Ca", "2a", 0.7527, 0, 0.2501]], "relaxed_in": "r²SCAN", "starting_structure": "a calculated one from the Alexandria database"}, "values": {"plasma_frequency_eV": 1.06, "rms_fermi_velocity_1e5_m_per_s": 2.06, "resistivity_times_mean_free_path_1e-16_ohm_m2": 97.7, "lowest_plasma_frequency_eV": 0.86, "highest_plasma_frequency_eV": 1.24, "resistivity_times_mean_free_path_along_best_axis_1e-16_ohm_m2": 71.7, "resistivity_times_mean_free_path_along_worst_axis_1e-16_ohm_m2": 135, "spin_polarisation_of_current_percent": 22}, "ground_state": {"method": "r²SCAN", "program": "dft", "energy_above_hull_meV_per_atom": null, "magnetic_order": "ferrimagnetic"}, "notes_on_the_results": {"notes": ["The plasma frequency is 1.24 eV along b, 1.05 at 18° from [101] and 0.86 at 17° from [10−1], with a root mean square of 1.06.", "The resistivity times λ is 71.7 × 10⁻¹⁶ Ω m² along b, 107 at 8° from [101] and 135 at 27° from [10−1], with a harmonic mean of 97.7.", "The mean plasma frequency is 0.67 eV for the spin of the positive moments and 0.83 eV for the spin of the negative moments, which add in squares. In these sums the two spins have 0.26 and 0.28 states per eV and atom, with root-mean-square velocities of 1.85 and 2.24 × 10⁵ m/s. With one relaxation time, the current's spin polarisation is 22%, in favour of the spin of the negative moments.", "The remaining notes are on the crystal's structure and ground state.", "The spin density's absolute value adds up to 2.01 μB per formula unit, and the moments within atomic spheres, without their signs, to 0.03. Before it's relaxed, this state lies 31 meV per atom below the one without spin. DFT often gives a metal weak moments that the real one lacks, so this one's may not be real.", "The energy above the hull has no value, since the competing phases weren't searched for spins that no one atom holds, which could lower them too."]}, "run_times": {"this_property": ["r²SCAN single point with band energies, 5 runs (4 atoms, 1,024 k-points, spin-polarised): from 6.6 min to 19 min (both of those: bands at 320 k-points) on 4 vCPUs (Intel Xeon), summing to 53 min.", "BoltzTraP2, band interpolation and Boltzmann transport, 3 runs (4 atoms, 12 bands): from 4 s (121 irreducible k-points) to 10 s (787 irreducible k-points) on 4 vCPUs (AMD EPYC), summing to 19 s.", "Together these used 3.6 vCPU-hours."]}}